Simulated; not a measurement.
{"what": "Modifying a surface, as before an etch: added Br, on bare Ir(100)", "coverage": "16 Br atoms in the cell, which is 13.6 per nm², or 1 for each (1×1) cell of the unreconstructed face", "series": "The coverage changes, through 1, 4, 8, 12 and 16 in the cell.", "method": "Plane-wave PAW DFT in our DFT code, with a smooth cutoff centred on 570 eV, a Γ-centred 3×3 mesh, a dipole correction, and Gaussian smearing of 0.2 eV, extrapolated to zero. Slabs and gases were relaxed in r²SCAN+rVV10. RPBE and rev-vdW-DF2 are single points on the r²SCAN+rVV10 structures and lattice, and of those only rev-vdW-DF2 has dispersion. The cell keeps the untreated lattice, so a modified layer can be strained. Energies have no zero-point, thermal or spin–orbit terms, and none is a barrier. Each slab's energy had a search for lower electronic states, spin-polarised ones included. Each gas is the lowest of a few shapes, in each functional's own lowest spin, which needn't be the measured ground state.", "starting_surface": "Ir₈₀, over 117.6 Å². The slab was cut from the bulk crystal, with 5 atomic layers. The lowest 2 are held at the bulk's places. It lacks any reconstruction that needs a larger cell or another number of atoms, which the real clean face can have.", "search": "Basin hopping with short anneals, on the learned potentials PET-MAD-XS and PET-MAD-S (1.6), which have no spin, tried 30,875 structures, with the added atoms on the surface, in its bonds and beneath it. From the lowest, 200 more were tried on another learned potential. The lowest structures on like materials, at a lower coverage (repeated at other sites) and with other added elements were also tried here, first on a learned potential. The structure shown was missed by this coverage's own search, and made from the lowest with another element in the added one's place. The surface's own atoms could move, but none was added or lost. A structure didn't count if a molecule had come off, if two like added atoms had bonded, if one lay among the held atoms, or if it stood over 6 Å above the starting top. DFT calculated 21 of them and relaxed 14, with PET-MAD-S choosing the optimiser's steps. DFT ranked them without spin, apart from the few that had a search for lower states, and then tried 17 of the others again with spin. The lowest in this cell needn't be the real surface's form, nor one that it can reach.", "known_errors": "This kind's check against measurements passed for structures, and missed for energies and levels. In r²SCAN+rVV10, 25 bond lengths of adatoms on metals, Si and Ge were off by a mean 1.3% (0.03 Å), and the commonest site was right in all 30 layers, though for I on Ni(100) the lowest structure was a rebuilt one, and not the measured overlayer. It overbound H, O, Cl and I on metals by a mean 12% of the bond to the free atom (0.41 eV in 14 cases, against a mark of 8%), and by 28% in the four with a halogen. On those 14, rev-vdW-DF2 erred by 12% and RPBE by 5%. They take the lowest calculated coverage, which can be below the measured one. In r²SCAN+rVV10, eight changes of a work function, ionisation energy or electron affinity were off by a mean 38% (0.51 eV, against a mark of 25%), and 11 of 12 measured signs were right. The largest error was 87% (2.6 eV), for O on diamond, where the search found a rebuilt layer that the real surface needn't have. Against nine measured enthalpies of reactions among main-group gases, the bare electronic energies were off by a mean 2% (0.16 eV) in r²SCAN+rVV10, 8% in RPBE, 5% in rev-vdW-DF2 and 2% in HSE06. Against four of tungsten's fluorides, which also lack spin–orbit coupling, r²SCAN+rVV10 overbound by a mean 7% (0.9 eV). Removal energies haven't been checked against measurements, and aren't etch rates. They can jump by several eV between coverages, with how well the hole heals. Of about 1,600 whose remaining atoms another calculation also reached, a fifth were over 10% lower with the rest in its lowest known form. RPBE's removal energies can be far below the others'. In one test each on Si, TiN and HfO₂, relaxing the slabs in RPBE at its own volume raised them by 1, 5 and 19% (up to 0.65 eV), which closed under a fifth of that difference. A second search, twice as hard and from another seed, ended over 0.05 eV a cell above or below the first in 3 of 78 plain overlayers, and in 33 of 76 rebuilt layers. Those 33 differed by a median 3% of the mean reaction energy (0.04 eV), and four by over 10%. On the same structures and one k-point, VASP differed from our DFT code by a mean 0.7% in both 173 reaction energies (0.01 eV) and 100 removal energies (0.03 eV). Lower structures can still have been missed. A rebuilt layer's shift of levels depends on the structure that its search ended in, which all the methods share. In 76 such layers a second search moved it by a mean 22% (0.24 eV) in r²SCAN+rVV10, and by up to 2 eV, with a change of sign. It moved 78 plain overlayers' shifts by a mean 4%, and seven of those by 0.05 to 0.5 eV.", "lowest_structure_in_r²SCAN+rVV10": "Back bonds broken in the cell: 16. Added atoms that lie beneath a neighbour: 5. Atoms other than H, N, O, S and halogens that lie over 1.2 Å from the starting places that they best match: 2 Ir (up to 6.8 Å; 2 lifted by over 1.5 Å, and at most 3.7). New bonds among the surface's own atoms: 1 Ir–Ir.", "reaction_energies_eV (negative is downhill)": [{"reaction": "1/2 Br₂(g) → Br(surface)", "mean_from_the_starting_surface": {"r²SCAN+rVV10": -1.35, "RPBE": -0.63, "rev-vdW-DF2": -1.16}, "methods_on_its_sign": "they agree", "mean_from_12_to_16_in_the_cell": {"r²SCAN+rVV10": -0.45, "RPBE": -0.08, "rev-vdW-DF2": -0.28}}, {"reaction": "Br(g) → Br(surface)", "mean_from_the_starting_surface": {"r²SCAN+rVV10": -2.52, "RPBE": -1.75, "rev-vdW-DF2": -2.4}, "methods_on_its_sign": "they agree"}, {"reaction": "HBr(g) → Br(surface) + 1/2 H₂(g)", "mean_from_the_starting_surface": {"r²SCAN+rVV10": -0.83, "RPBE": -0.15, "rev-vdW-DF2": -0.71}, "methods_on_its_sign": "they agree"}], "taking_off_an_atom": {"about": "The energy to take one atom of the surface into the gas, alone or with ligands from within 5 Å. PET-MAD-S ranked up to 12 unlike atoms that have enough within that reach, mostly with only their own and the nearest others, and DFT relaxed what the easiest of those left behind. That had no further search, so each value is an upper bound on its reaction's energy in this cell. A lone atom was taken from a modified site. Bonds and moves are net changes, since a like atom can drop into the hole. Only these products were tried.", "from_this_surface": [{"leaves_as": "IrBr(g)", "its_unpaired_electrons_in_r²SCAN+rVV10": 2, "energy_eV": {"r²SCAN+rVV10": 5.92, "RPBE": 4.48, "rev-vdW-DF2": 5.73}, "methods_on_the_sign": "they agree", "bonds_cut": {"Ir–Ir": 1, "Ir–Br": 5}, "its_ligands": "It had 1 of its 1 ligand already.", "atoms_tried": 11, "largest_move_of_the_rest_Å": 0.41}, {"leaves_as": "IrBr₃(g)", "its_unpaired_electrons_in_r²SCAN+rVV10": 2, "energy_eV": {"r²SCAN+rVV10": 3.32, "RPBE": 0.55, "rev-vdW-DF2": 3.09}, "methods_on_the_sign": "they agree", "bonds_cut": {"Ir–Ir": 1, "Ir–Br": 7}, "net_bonds_gained_by_the_rest": {"Ir–Br": 4}, "its_ligands": "It had 3 of its 3 ligands, but by the net change it left 1 of those behind, and took 1 from other atoms.", "atoms_tried": 12, "largest_move_of_the_rest_Å": 1.37, "with_the_rest_in_its_lowest_known_form": {"about": "Another calculation reached a lower structure of the remaining atoms, by taking IrBr₃ off the surface with added Br (16 in the cell), in another structure of that surface. Getting there from this one may take several hops, which weren't calculated.", "energy_eV": {"r²SCAN+rVV10": 2.96, "RPBE": -0.08, "rev-vdW-DF2": 2.65}}}], "from_the_starting_surface": [{"leaves_as": "Ir(g)", "its_unpaired_electrons_in_r²SCAN+rVV10": 3, "energy_eV": {"r²SCAN+rVV10": 8.32, "RPBE": 7.08, "rev-vdW-DF2": 8.44}, "methods_on_the_sign": "they agree", "bonds_cut": {"Ir–Ir": 8}, "atoms_tried": 1, "largest_move_of_the_rest_Å": 0.06}]}, "the_modified_layer": {"about": "All in r²SCAN+rVV10, as means over each group. For the surface's own atoms, two numbers are the values before and after the modification. Bonds are judged by distance. A back bond joins two of the starting surface's atoms, other than H and terminal groups, and counts as broken once it's 25% longer or another atom has gone into it. ICOHP (more negative for a stronger covalent bond, and not a bond energy) and the bond order ICOBI come from our DFT code's own, still provisional projection, and compare only between bonds of the same elements. Bader's charges are left out where their basins are in doubt. Löwdin's depend on the projection, and show only trends.", "added_atoms": [{"atoms": "6 Br, bonded to 2 Ir", "height_over_those_Å": 1.65, "Bader_charge_e": -0.2, "Löwdin_charge_e": -0.09, "Br–Ir": {"length_Å": 2.516, "range_Å": [2.44, 2.65], "ICOHP_eV": -2.33, "ICOBI": 0.39}}, {"atoms": "5 Br, bonded to 1 Ir", "height_over_those_Å": 2.12, "Bader_charge_e": -0.27, "Löwdin_charge_e": -0.23, "Br–Ir": {"length_Å": 2.408, "range_Å": [2.36, 2.44], "ICOHP_eV": -3.26, "ICOBI": 0.57}}, {"atoms": "4 Br, bonded to 2 Ir, with at least one of those over 0.6 Å above it", "height_over_those_Å": 0.64, "Bader_charge_e": -0.17, "Löwdin_charge_e": -0.04, "Br–Ir": {"length_Å": 2.473, "range_Å": [2.44, 2.51], "ICOHP_eV": -2.68, "ICOBI": 0.44}}, {"atoms": "1 Br, bonded to 3 Ir, with at least one of those over 0.6 Å above it", "height_over_those_Å": -0.8, "Bader_charge_e": -0.21, "Löwdin_charge_e": -0.02, "Br–Ir": {"length_Å": 2.517, "range_Å": [2.45, 2.55], "ICOHP_eV": -2.09, "ICOBI": 0.3}}], "lowest_and_highest_added_atom_over_the_starting_top_Å": [1.28, 5.5], "mean_distance_to_the_nearest_like_added_atom_Å": {"Br": 3.25}, "the_surface's_atoms": [{"atoms": "12 Ir, bonded to 1 Br of the added atoms", "rise_Å": 0.01, "Bader_charge_e": [-0.06, 0.1], "change_of_Löwdin_charge_e": 0.13, "back_bonds_an_atom": {"before": 8.0, "kept": 7.5, "broken": 0.5}, "kept_back_bonds": {"to": "Ir", "length_Å": [2.67, 2.676], "ICOHP_eV": [-1.61, -1.6], "ICOBI": [0.296, 0.29]}}, {"atoms": "2 Ir, bonded to 2 Br of the added atoms", "rise_Å": 0.03, "Bader_charge_e": [-0.06, 0.17], "change_of_Löwdin_charge_e": 0.16, "back_bonds_an_atom": {"before": 8.0, "kept": 7.0, "broken": 1.0}, "kept_back_bonds": {"to": "Ir", "length_Å": [2.667, 2.7], "ICOHP_eV": [-1.61, -1.53], "ICOBI": [0.294, 0.279]}}, {"atoms": "2 lifted Ir, bonded to 6 Br of the added atoms", "rise_Å": 3.72, "Bader_charge_e": [-0.06, 0.67], "change_of_Löwdin_charge_e": 0.45, "back_bonds_an_atom": {"before": 8.0, "kept": 0.0, "broken": 8.0, "new": {"Ir": 1.0}}}], "broken_back_bonds_in_the_cell": 16}, "levels_eV": {"work_function_before_and_after": {"r²SCAN+rVV10": [5.73, 6.07], "RPBE": [5.4, 5.7], "rev-vdW-DF2": [5.8, 5.95]}, "its_change": {"r²SCAN+rVV10": 0.34, "RPBE": 0.3, "rev-vdW-DF2": 0.15}}, "other_structures": {"others_that_r²SCAN+rVV10_relaxed_to_within_0.01_to_0.2_eV_a_cell": 1, "some_with_other_sites_or_bonds (which needn't be the next lowest)": [{"r²SCAN+rVV10_energy_above_this_one_eV_a_cell": 0.19, "added_atoms": "5 Br bonded to 1 Ir; 5 Br bonded to 2 Ir; 4 Br bonded to 2 Ir, with at least one of those over 0.6 Å above it; 2 Br bonded to 3 Ir, with at least one of those over 0.6 Å above it. Broken bonds of the surface's own: 16."}, {"r²SCAN+rVV10_energy_above_this_one_eV_a_cell": 0.29, "added_atoms": "6 Br bonded to 2 Ir; 4 Br bonded to 1 Ir; 4 Br bonded to 2 Ir, with at least one of those over 0.6 Å above it; 2 Br bonded to 3 Ir, with at least one of those over 0.6 Å above it. Broken bonds of the surface's own: 16."}]}, "structure": {"about": "Relaxed in r²SCAN+rVV10, in Cartesian Å, and without its 32 deepest atoms.", "cell": [[10.844, 0.0, 0.0], [0.0, 10.844, 0.0], [0.0, 0.0, 27.0]], "added": ["Br 2.79 3.68 15.09", "Br 2.75 10.03 15.06", "Br 4.42 6.87 14.52", "Br 1.19 6.84 14.50", "Br 1.08 4.13 12.12", "Br 1.02 9.54 12.10", "Br 4.55 4.10 12.09", "Br 4.54 9.58 12.09", "Br 6.48 1.40 12.04", "Br 6.45 6.89 11.92", "Br 10.06 6.82 11.90", "Br 2.76 1.40 11.69", "Br 8.13 4.16 11.67", "Br 8.27 9.64 11.64", "Br 3.08 6.84 11.26", "Br 10.05 1.70 10.86"], "others": ["Ir 2.83 5.34 13.30", "Ir 2.80 8.35 13.29", "Ir 6.70 1.37 9.64", "Ir 4.08 9.54 9.64", "Ir 4.09 4.03 9.63", "Ir 1.38 4.10 9.63", "Ir 9.54 3.99 9.63", "Ir 1.34 9.49 9.62", "Ir 1.32 1.36 9.61", "Ir 6.79 6.78 9.59", "Ir 4.07 1.36 9.59", "Ir 6.75 4.06 9.58", "Ir 6.77 9.50 9.57", "Ir 9.48 6.76 9.57", "Ir 1.31 6.78 9.56", "Ir 9.52 9.47 9.55", "Ir 5.41 8.13 7.80", "Ir 5.42 5.44 7.79", "Ir 2.73 8.13 7.79", "Ir 2.74 5.45 7.79", "Ir 8.14 0.03 7.78", "Ir 8.13 2.69 7.77", "Ir 2.69 10.83 7.77", "Ir 10.84 0.01 7.77", "Ir 8.14 5.40 7.76", "Ir 2.71 2.74 7.76", "Ir 5.42 0.00 7.75", "Ir 0.01 5.40 7.75", "Ir 5.42 2.72 7.75", "Ir 0.01 2.72 7.75", "Ir 0.01 8.14 7.74", "Ir 8.13 8.13 7.73", "Ir 9.49 1.36 5.86", "Ir 6.78 6.78 5.85", "Ir 4.06 6.78 5.85", "Ir 4.07 4.07 5.85", "Ir 4.07 9.49 5.85", "Ir 6.78 1.36 5.85", "Ir 9.49 6.77 5.84", "Ir 1.37 6.77 5.84", "Ir 1.36 9.49 5.83", "Ir 1.36 4.06 5.83", "Ir 1.36 1.35 5.82", "Ir 4.06 1.36 5.82", "Ir 9.48 4.06 5.82", "Ir 9.48 9.50 5.82", "Ir 6.77 4.07 5.81", "Ir 6.77 9.49 5.81"]}, "run_times": ["r²SCAN+rVV10 relaxation of the starting surface in our DFT code, with other functionals' single points (80 atoms): 6,289 s on 16 vCPUs (Intel Xeon).", "r²SCAN+rVV10 relaxations of a gas in our DFT code, with other functionals' single points, 7 runs (1 to 4 atoms): 29 to 2,456 s each on 8 vCPUs (AMD EPYC).", "relaxations with the treatment undone, on the learned potential PET-MAD-S (1.6): 22 s on 32 vCPUs (AMD EPYC 9755).", "r²SCAN+rVV10 relaxations of the surfaces that products leave behind, in our DFT code, with other functionals' single points, 2 runs (79 to 92 atoms): 1,375 to 3,412 s each on 32 vCPUs (AMD EPYC, Intel Xeon).", "basin hopping on the learned potentials PET-MAD-XS and PET-MAD-S (1.6), 2 runs (96 atoms): 2,208 to 2,325 s each on 16 vCPUs (AMD EPYC, Intel Xeon).", "random changes to structures, with no calculation: 7 s on 4 vCPUs (AMD EPYC).", "relaxations with a learned potential, and not DFT, 4 runs (96 atoms): 1 to 23 s each on one shared H100.", "r²SCAN+rVV10 relaxations of a coverage's candidates in our DFT code, with other functionals' single points, 3 runs (96 atoms): 1,384 to 7,786 s each on 32 vCPUs (AMD EPYC, Intel Xeon).", "a look for atoms to remove, on the learned potential PET-MAD-S (1.6): 41 s on 32 vCPUs (AMD EPYC 9755)."]}